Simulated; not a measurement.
{"formula": "BaPt", "space_group": "Cmcm", "property": "relaxed structure and formation energy", "method": {"name": "r²SCAN", "program": "our DFT code", "known_error": "On alloys and other crystals with few anions or none in our tests, it missed measured formation enthalpies by 0.05 eV per atom and volumes by 1.5% on average. Its competing phases and elements may have used any of our builds. Put on one zero, their energies agreed within 0.13 meV per atom in nine of ten, but about one magnetic run in fifty ended in another state."}, "notes": ["A learned potential took the relaxation's first steps, and DFT finished it. No distortion of lower symmetry was looked for, except any that an order of spins or orbitals brings, so the crystal may be unstable against one.", "The values with spin–orbit coupling rest on a further run, with no atom moved. All the others leave it out. In our tests on six compounds, our DFT code and VASP differed by 0.01 eV per atom on average in the coupling's effect on the formation energy.", "The hull is built from a list of measured and predicted phases of these elements, in the same method. Most of those were relaxed by a learned potential and then loosely by DFT, which in a few left the potential's cell as it was.", "In our tests the cohesive energies of 22 transition metals missed by 0.4 eV per atom on average, and a compound carries its elements' errors in proportion.", "The states at the Fermi level are averaged over about 0.1 eV.", "The formation energy is relative to bcc Ba and fcc Pt."], "caution": "Some of these results are doubtful; see the notes after them.", "values": {"formation_energy_eV_per_atom": -0.843, "energy_above_hull_meV_per_atom": 50, "cohesive_energy_eV_per_atom": 4.7, "band_gap_eV": 0.0, "states_at_fermi_level_per_eV_per_atom": 0.08, "unenhanced_sommerfeld_coefficient_mJ_per_K2_per_mol_of_atoms": 0.2, "density_g_per_cm3": 9.33, "volume_Å3_per_atom": 29.59, "magnetic_order": "none", "formation_energy_with_spin_orbit_eV_per_atom": -0.781, "band_gap_with_spin_orbit_eV": 0.0, "states_at_fermi_level_with_spin_orbit_per_eV_per_atom": 0.08, "dimensions_of_bonding": 3, "is_polar": false, "nearest_neighbours_Å": {"Pt–Pt": 2.86, "Ba–Pt": 3.29}, "neighbours": {"Ba": "7 Pt (4 at 3.29, 2 at 3.30 and 1 at 3.35 Å) and 6 Ba (2 at 3.98 and 4 at 4.10 Å)", "Pt": "2 Pt at 2.86 Å (108° apart) and 7 Ba (4 at 3.29, 2 at 3.30 and 1 at 3.35 Å)"}, "lowest_mixture_of_other_formulas": [{"formula": "Ba5Pt4", "space_group": "Pnma", "share_of_atoms": 0.643, "formation_energy_eV_per_atom": -0.822, "structure_is_by_analogy": true}, {"formula": "Ba2Pt3", "space_group": "Cmce", "share_of_atoms": 0.357, "formation_energy_eV_per_atom": -0.903, "structure_is_from": "OQMD"}], "energy_above_that_mixture_meV_per_atom": 8}, "measured": ["Measured on BaPt (P63/mmc): volume 30.01 Å³/atom (293 K, diffraction)."], "structure": {"cell": {"a": 4.4, "b": 11.614, "c": 4.632}, "sites": [["Ba", "4c", 0, 0.1393, 0.25], ["Pt", "4c", 0, 0.4275, 0.25]], "relaxed_in": "r²SCAN", "before_relaxation": {"source": "a calculated one from the Alexandria database", "space_group": "Cmcm", "cell": {"a": 4.483, "b": 11.699, "c": 4.671}, "sites": [["Ba", "4c", 0, 0.1405, 0.25], ["Pt", "4c", 0, 0.4311, 0.25]]}}, "notes_on_the_results": {"notes": ["The crystal lies 50 meV per atom above another structure of this formula, a measured one (COD 4113101) in space group P6_3/mmc. That structure has a formation energy of −0.893 eV per atom and 30.3 Å³ per atom, and is listed with 4 atoms in its primitive cell. On its own mesh of k-points, that structure's gap is zero in r²SCAN.", "The relaxed crystal is itself among the listed phases, one built by analogy with a form of BaPd.", "No lower state came from starting with parallel spins.", "It has no gap, as the valence and conduction bands overlap, by at least 0.33 eV.", "With spin–orbit coupling it has no gap, as the valence and conduction bands overlap by at least 0.22 eV. Without it there is none, as they overlap by at least 0.33 eV. The two overlaps come from different k-points, so a change in them needn't all be the coupling's."]}, "run_times": {"relaxation_and_ground_state": ["The learned potential PET-MAD, first guess at the structure, which DFT may not use (4 atoms): 10 s on 4 vCPUs (Intel Xeon).", "Our DFT code, r²SCAN single point, 4 runs (4 atoms): from 7 s (270 k-points, light settings) to 19 s (270 k-points, spin-polarised, light settings) on 4 vCPUs, summing to 47 s.", "Our DFT code, r²SCAN relaxation (4 atoms, 320 k-points, 6 steps): 25 s on 4 vCPUs (Intel Xeon).", "Our DFT code, r²SCAN relaxation (4 atoms, 1,920 k-points, 5 steps): 13 s on 16 vCPUs (AMD EPYC).", "Our DFT code, r²SCAN single point with band energies, 3 runs (4 atoms, 420 k-points): from 11 s (bands at 15 k-points) to 14 s (bands at 302 k-points) on 4 vCPUs, summing to 38 s.", "Our DFT code, r²SCAN single point with band energies (4 atoms, 420 k-points, bands at 1,044 k-points): 7 s on 16 vCPUs (AMD EPYC).", "Our DFT code, r²SCAN single point with density of states (4 atoms, 1,500 k-points): 40 s on 16 vCPUs (Intel Xeon).", "Our DFT code, r²SCAN+SOC single point with density of states (4 atoms, 1,500 k-points): 33 s on 16 vCPUs (Intel Xeon).", "Our DFT code, r²SCAN+SOC single point with band energies (4 atoms, 1,500 k-points, bands at 14 k-points): 14 s on 16 vCPUs (AMD EPYC).", "Together these used 37 vCPU-minutes."]}}